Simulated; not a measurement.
{"film": "amorphous Ga–Zn oxide (Ga:Zn = 1:2)", "defect": "two H in an oxygen vacancy", "method": "Plane-wave PAW DFT in VASP 6.6.1, with the potentials In_d, Ga_d_GW, Zn, O and H, at 450 eV, in a periodic amorphous cell of about 72 metal atoms, made self-consistent at the one k-point (¼, ¼, ¼). Each run begins with a rough one in PBEsol, which in a charged cell gives a BRMIX warning, as it starts from neutral atoms. Every run is a single point at a structure that r²SCAN relaxed in our DFT code, in a cell that a learned potential had quenched. A defect's structure is a minimum from a search about one site. It needn't be the lowest there, nor its charge the stable one. The cell has one defect for about 100 O, and a uniform background cancels any charge. Its O are matched to the perfect film's by the least movement, which also names any vacant site, and a distance from the defect is from the nearest of that site and its H. r²SCAN and LAK are meta-GGAs, and HSE06 is a screened hybrid. A quadrupole coupling, as NMR sees it, is C_Q = eQV_zz/h, where V_zz is the largest principal value in size of the electric field gradient at the nucleus, with the atoms at rest and no spin. η is that tensor's asymmetry, from 0 to 1, and near 1 the sign of C_Q means little. Q is 2.85783 for ²H, −25.58 for ¹⁷O, 772 for ¹¹⁵In, 107 for ⁷¹Ga and 122 for ⁶⁷Zn, in mb (Pyykkö, Mol. Phys. 116, 1328, 2018), the last good to 8%. The cores are frozen, so their polarisation is left out. The atoms described are any H, any hydroxyl's O, the nearest metal to any H on metal and, where electrons are trapped, the nearby metal or pair of metals whose spheres gain most s electrons in r²SCAN. Beside an H, those must also match the metals that hold the electrons in our DFT code. If that leaves no O or no metal, the most changed one is added, which is that within 4 Å whose 1s level the defect moves most, up or down. In, Ga and Zn count as bonded to O within 2.65, 2.35 and 2.5 Å, and to H within 2.45, 2.2 and 2.25, and H to O within 1.3.", "film's_making": "The film is modelled by 7 cubic, periodic and stoichiometric cells of 156 atoms, with no surface and no hydrogen of their own. A learned potential cooled each from a melt, at 30 K/ps from 1,900 to 700 K, at no pressure. Most compositions were cooled more slowly, but those like this one then tend to crystallise. 1 more of this film's cells was dropped for beginning to crystallise. r²SCAN relaxed the cells to zero pressure, though a cube keeps a shear stress of about 1 GPa, and aged them: it put a vacancy (neutral, and +2) or a proton at each O, or a hydride beside each metal atom, relaxed, undid that and relaxed again, and kept any form that was over 0.04 eV lower with no O–O or metal–metal bond. A wider search can still find lower ones. A sputtered or ALD film isn't made so, and its structure may differ.", "known_errors": "Against PySCF's r²SCAN with all electrons in 11 small molecules, the gradients at In, Ga and Zn were on average 10 to 12% too small with the usual potentials, and 2 to 4% with semicore ones, which free the next s and p shells. With either they were about 4% too small at O, and 3% too large at H. In four cells of amorphous InGaZnO₄, semicore potentials raised In's by 10%, Ga's by 9% and Zn's by 4%. No value here is corrected for that. In five defects' cells with the usual potentials, a cutoff of 600 eV or four k-points moved an element's in r²SCAN by under 1% on average. No larger cell was tried, and no second code has repeated a film.", "lab_check": "Against seven measured couplings of Zn, Ga and O in crystalline oxides and hydroxides, r²SCAN's median miss was 20%, which misses our bar of 15%, LAK's 20% and HSE06's 18%. r²SCAN's were 20 to 26% too small at three Ga, 43% at the one Zn, and up to 17% too large at three O. With semicore potentials, which we tried afterwards, its median miss was 18%. We found none at In or H, or in a film.", "series": "Quadrupole couplings: pairs of H in oxygen vacancies in amorphous Ga–Zn oxide (Ga:Zn = 1:2)", "cell": {"name": "cell 2, site 131", "atoms_with_no_defect": "Ga24 Zn48 O84", "side_Å": 12.45, "film's_density_g/cm³": 5.14}, "charge": "+2", "hydrogen_is": "one H on metal and a hydroxyl", "metals_about_the_vacant_site_in_the_perfect_film": "Ga2Zn", "atoms_within_4_Å_of_the_defect_or_described_below,_by_their_numbers_in_this_cell,_xyz_in_Å": "the vacant site: -0.06 0.02 -0.30; H 155: 0.00 0.00 0.00; H 156: -1.55 1.92 -1.39; O 122: -2.04 1.90 -0.49; O 76: -0.83 2.13 -2.79; Ga 23: -1.38 0.65 0.72; Ga 2: 1.70 0.40 0.24; Zn 37: -0.78 -1.76 -1.56; Zn 60: -1.73 3.97 0.00; Zn 58: -2.65 2.09 -3.66; O 115: 1.96 1.12 -1.43; Zn 42: -4.04 1.99 -0.79; Zn 41: 0.53 0.72 -2.85; O 84: -0.79 1.55 2.16; O 79: 2.49 -0.96 1.02; O 130: 1.17 -2.28 -1.46; O 110: -2.49 -0.71 1.20; O 137: -2.88 4.55 -1.44; O 141: -2.48 -0.93 -1.75; O 81: 1.96 2.05 1.01; Ga 9: 0.17 3.65 -3.20; O 134: -4.41 2.05 -2.69; O 104: -0.94 -3.04 0.03; O 94: 0.25 3.98 0.39; O 123: -0.18 -0.98 -3.46; Zn 26: -1.67 -2.39 1.80; Zn 59: 0.57 2.99 2.06; Ga 4: 0.85 -3.57 -0.17; Zn 53: 1.84 -1.87 2.59; O 107: -2.44 0.39 -4.64; Ga 12: -3.17 -0.82 -3.43; Ga 20: 1.95 3.23 -0.58; O 98: 0.41 -0.96 3.67; O 117: -2.91 3.74 1.68; Ga 1: -2.55 5.13 -3.21; O 140: 1.60 3.95 -2.18; O 78: -3.17 3.81 -4.33; O 91: -0.73 5.25 -3.18; O 143: -5.03 0.31 -0.54", "nuclei": [{"nucleus": "²H of atom 155", "is": "an H on metal", "neighbours_(and_how_many_O_each_metal_has)": "Ga at 1.69 Å (3 O), Ga at 1.76 Å (3 O); nearest O at 2.67 and 2.78 Å", "C_Q_MHz": {"r²SCAN": 0.068, "LAK": 0.071, "HSE06": 0.071}, "η": {"r²SCAN": 0.36, "LAK": 0.36, "HSE06": 0.37}}, {"nucleus": "²H of atom 156", "is": "a hydroxyl's H", "neighbours_(and_how_many_O_each_metal_has)": "nearest O at 1.020 and 1.59 Å; its O has Ga at 1.87 Å (3 O), Zn at 2.03 Å (4 O), Zn at 2.15 Å (4 O)", "C_Q_MHz": {"r²SCAN": 0.152, "LAK": 0.149, "HSE06": 0.152}, "η": {"r²SCAN": 0.09, "LAK": 0.1, "HSE06": 0.09}}, {"nucleus": "¹⁷O of atom 122", "is": "a hydroxyl's O", "neighbours_(and_how_many_O_each_metal_has)": "Ga at 1.87 Å (3 O), Zn at 2.03 Å (4 O), Zn at 2.15 Å (4 O); H at 1.020 Å", "from_the_defect_Å": 1.02, "in_the_perfect_film": "Ga at 1.79 Å (4 O), Zn at 1.87 Å (4 O), Zn at 1.93 Å (4 O)", "moved_from_there_Å": 0.29, "in_the_perfect_film_in_r²SCAN": {"C_Q_MHz": 4.66, "η": 0.45}, "C_Q_MHz": {"r²SCAN": 4.32, "LAK": 4.32, "HSE06": 4.44}, "η": {"r²SCAN": 0.84, "LAK": 0.94, "HSE06": 0.83}}, {"nucleus": "⁷¹Ga of atom 23", "is": "the nearest metal to an H on metal", "neighbours": "O at 1.80, 1.82 and 1.87 Å; H at 1.69 Å; nearest metal Zn at 3.08 Å", "from_the_defect_Å": 1.69, "in_the_perfect_film": "O at 1.79, 1.85, 1.85 and 1.86 Å; nearest metal Zn at 3.07 Å", "moved_from_there_Å": 0.15, "in_the_perfect_film_in_r²SCAN": {"C_Q_MHz": -11.7, "η": 0.26}, "C_Q_MHz": {"r²SCAN": 19.5, "LAK": 19.5, "HSE06": 20.6}, "η": {"r²SCAN": 0.62, "LAK": 0.64, "HSE06": 0.63}}], "other_atoms_within_4_Å": {"columns": "the atom (and its neighbours), its distance from the defect in Å, C_Q in MHz in the perfect film in r²SCAN, the same here in r²SCAN, LAK and HSE06, and η here in r²SCAN", "rows": ["O 76 (GaZn2) 1.59 5.16 3.47 3.24 3.62 0.26", "Ga 2 (3 O and 1 H, was 4 O) 1.76 26.5 -32.9 -32.9 -34.8 0.87", "Zn 37 (4 O, was 5 O) 2.30 -15.7 47.3 48.4 47.7 0.45", "Zn 60 (4 O) 2.48 20.3 -19.2 -19.6 -20.2 0.95", "Zn 58 (4 O) 2.53 22.1 20.0 20.3 20.2 0.86", "O 115 (Ga3Zn) 2.56 2.15 -2.73 -2.57 -2.88 0.42", "Zn 42 (4 O) 2.57 -16.9 -5.7 -5.8 -5.8 0.35", "Zn 41 (4 O) 2.70 17.5 22.3 22.8 22.6 0.15", "O 84 (Ga2Zn2) 2.78 -2.75 -3.52 -3.36 -3.70 0.40", "O 79 (GaZn2) 2.85 5.51 5.69 5.39 5.83 0.53", "O 130 (GaZn3) 2.85 3.74 3.72 3.51 3.81 0.17", "O 110 (GaZn3) 2.85 1.82 -2.65 -2.53 -2.80 0.58", "O 137 (GaZn2) 2.95 5.01 4.69 4.41 4.85 0.92", "O 141 (GaZn2) 2.98 4.99 4.37 4.06 4.54 0.63", "O 81 (Ga2Zn2) 3.01 2.44 2.65 2.62 2.72 0.64", "Ga 9 (4 O) 3.04 13.9 11.6 11.7 12.4 0.76", "O 134 (Zn4) 3.15 -1.97 -1.94 -1.90 -1.92 0.66", "O 104 (Ga2Zn2) 3.18 -1.78 -1.37 -1.25 -1.50 0.66", "O 94 (GaZn3) 3.26 1.48 1.82 1.69 1.91 0.84", "O 123 (Zn4) 3.31 3.81 3.70 3.51 3.82 0.23", "Zn 26 (4 O) 3.42 -18.5 -17.5 -17.7 -18.3 0.42", "Zn 59 (4 O) 3.67 -22.0 -24.3 -24.4 -26.0 0.33", "Ga 4 (4 O) 3.68 13.1 14.0 14.0 14.8 0.82", "Zn 53 (4 O) 3.69 8.9 10.3 10.5 10.5 0.47", "O 107 (GaZn3) 3.71 -3.74 3.65 3.54 3.74 0.87", "Ga 12 (4 O) 3.78 -18.9 13.7 13.8 14.4 0.97", "Ga 20 (5 O) 3.80 27.8 35.7 36.0 36.9 0.79", "O 98 (Ga2Zn) 3.82 5.77 5.70 5.36 5.92 0.56", "O 117 (Zn4) 3.82 2.94 -2.80 -2.69 -2.89 0.90", "Ga 1 (4 O) 3.83 7.6 9.4 9.4 9.7 0.68", "O 140 (Ga2) 3.83 -4.66 -4.76 -4.42 -5.01 0.84", "O 78 (GaZn3) 3.86 -3.37 3.61 3.41 3.69 0.89", "O 91 (Ga2Zn) 3.87 5.37 5.63 5.19 5.85 0.07", "O 143 (Zn4) 3.93 -2.23 -1.66 -1.58 -1.70 0.19"]}, "run_times": ["r²SCAN ground state, with core levels and field gradients, in VASP, 2 runs (156 to 157 atoms): 499 to 802 s each on 16 vCPUs (AMD EPYC, Intel Xeon).", "LAK ground state, with core levels and field gradients, in VASP (157 atoms): 469 s on 16 vCPUs (Intel Xeon).", "HSE06 ground state, with core levels and field gradients, in VASP (157 atoms): 2,855 s on 16 vCPUs (AMD EPYC)."]}